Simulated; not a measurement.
{"formula": "Sr2MgMoO6", "space_group": "I4/m", "property": "point defect", "of": {"defect": "O vacancy", "site": ["O", "8h", 0.2239, 0.2946, 0]}, "method": {"name": "r²SCAN supercell at one k-point, searched from several starting structures in PBEsol, corrected for its size, and set against HSE06's band edges", "program": "VASP 6.6.1, with our DFT code for the band edges and the permittivity, and pydefect 0.10.1 for the correction", "known_error": "Seven anion vacancies' levels were 0.6 eV from measured ones on average; formation energies were 0.5 eV off for Schottky and Frenkel pairs, nearly all in halides, and a like calculation of neutral oxygen vacancies was 0.8 eV off."}, "notes": ["In such a compound of Mo, HSE06's gap may be too wide as well as too narrow, and the levels' depths err with it. The edges' error also passes into the formation energies of charged states, and of those with a shallow or localised carrier.", "The remaining notes are on the crystal's structure and ground state.", "A measured crystal that otherwise matches it is reported with a distortion to a lower symmetry, which the calculated one lacks.", "The gap in r²SCAN is typically 20 to 30% too narrow, by our tests."], "caution": "Some of these results are doubtful; see the notes after them.", "values": {"host_band_gap_eV": 3.54, "stable_charges": [2, 1, 0], "further_charges_may_be_stable": true, "transition_levels": [{"charges": "+2/+1", "above_valence_band_eV": 2.56, "below_conduction_band_eV": 0.98, "kind": "electron localised at the defect"}, {"charges": "+1/0", "above_valence_band_eV": null, "below_conduction_band_eV": null}], "formation_energy_with_fermi_level_at_valence_band_top_eV": {"+2": -5.06, "+1": -2.5, "0": null}, "formation_energy_with_fermi_level_in_mid_gap_eV": -1.52, "growth_for_these_energies": {"favours_the_defect": "most", "chemical_potentials_from_elements_at_0_K_eV": {"O": -3.71}, "in_equilibrium_with": ["elemental Mo", "solid MgO from the Materials Project", "solid SrO from the Materials Project"]}, "opposite_growth": {"chemical_potentials_from_elements_at_0_K_eV": {"O": -1.1}, "in_equilibrium_with": ["O₂ gas at 1000 K and 1 bar"], "adds_to_formation_energy_eV": 2.61}, "unpaired_electrons": {"+2": 0, "+1": 1}, "capture_of_a_carrier": {"charge_before": 1, "captures": "hole", "zero_phonon_line_eV": 2.56, "relaxation_energy_eV": 0.82, "mean_phonon_energy_meV": 78, "huang_rhys_factor": 10.5, "classical_barrier_to_nonradiative_capture_eV": 0.92, "emission_peak_if_radiative_eV": 1.74, "emission_width_at_300_K_eV": 0.63}}, "structure": {"cell": {"a": 5.559, "c": 7.959}, "sites": [["Sr", "4d", 0, 0.5, 0.25], ["Mg", "2a", 0, 0, 0], ["Mo", "2b", 0, 0, 0.5], ["O", "4e", 0, 0, 0.259], ["O", "8h", 0.2239, 0.2946, 0]], "relaxed_in": "r²SCAN", "starting_structure": "a measured one from the Crystallography Open Database"}, "ground_state": {"method": "r²SCAN", "program": "our DFT code", "energy_above_hull_meV_per_atom": 0, "magnetic_order": "none"}, "notes_on_the_results": {"notes": ["Charges from +2 to 0 were calculated, in a supercell of 60 atoms whose images lie 9.6 Å apart. There, at one mean-value k-point, away from Γ, VASP relaxed eight defect structures with PBEsol, and then, with r²SCAN, the best at each charge that the defect held. A relaxation stops, often at its first step in the second functional, once it is predicted to gain under 4 meV more in the first or 8 meV in the second, and that gain is counted. One that runs out of steps may have up to 50 meV left. The size correction (after Kumagai and Oba) uses a static permittivity of 21 to 25 by axis. Of three sites it is on the one that is lowest at a charge of +2, by 0.02 and 0.06 eV in PBEsol. Its other charges were started only there, and on another site its levels may differ.", "Aligned by the mean electrostatic potential, HSE06's valence-band top lies 0.73 eV below r²SCAN's, and its conduction-band bottom 0.24 eV above r²SCAN's, whose gap is 2.57 eV with the supercell's settings. Unless it is said below, a deep level stays put while those edges move, so its depth changes by that edge's shift.", "At the level (+2/+1) the electron is localised on a single Mo (one with 5 O neighbours). Its energy is taken from the orbital that it fills, in the distorted cell with that orbital empty, since r²SCAN would spread it out, and moves with the conduction-band bottom from r²SCAN to HSE06. The level (+1/0) isn't given: a further electron may well be held like the one before it, but this method can't show how deeply. It isn't known whether the defect can turn negative.", "At a charge of +2, its nearest Mo (at first 1.91 Å away) moves about 0.2 Å outwards, and its nearest Mg (at first 2.06 Å away) moves about 0.15 Å outwards. At a charge of +1 the defect has the localised electron. 71% of its orbital is on one Mo, with 7% on one O nearby. The Mo's 5 bonds to O, of 1.77 to 1.88 Å, lengthen by between 0.00 and 0.07 Å.", "At a charge of +1 the defect can capture a hole from the valence-band top, which frees 2.56 eV. The atoms then move, by 1.7 amu^½ Å in mass-weighted distance, and give 0.82 eV to phonons, so the emission peaks at 1.74 eV. Of that relaxation, 0.32 eV is the correction for the cell's size, mostly for the ions' polarisation beyond it. The motion and its forces are only those within the cell. By the forces that set off that motion, the phonons' mean energy is 78 meV, and so the Huang–Rhys factor is 10. That makes the band 0.60 eV wide at half its height in the cold, and 0.63 eV at 300 K. The two states' parabolas cross 0.92 eV up, which is the classical barrier to capture without light. Any error in HSE06's gap passes into these energies. Stiff modes rule the phonons' mean energy, so the Huang–Rhys factor is a lower bound. The hole is taken from its band's edge, though by this method it first traps itself in this crystal, by 0.55 eV, which would lower the zero-phonon line by as much. In our tests in GaN, this method's emission peaks were 0.15 to 0.9 eV too low.", "By this method an electron also traps itself in the perfect crystal, by 0.34 eV, so no more than the rest of its depth binds it to the defect.", "These numbers aren't settled, and are only for information. With the Fermi level at the valence-band top, the formation energy came out at 1.01 eV or less at a charge of 0. A bound isn't a run's energy, but that of the next charge with a weakly bound carrier added.", "O₂ is taken as no richer than at 1000 K and 1 bar, and all else is at 0 K. With the Fermi level less than 2.53 eV above the valence-band top its energy is below zero, so it would form until it had pushed the Fermi level back.", "The remaining notes are on the crystal's structure and ground state.", "The crystal's relaxation began in space group P-1 with 10 atoms in the primitive cell, and ended within 0.03 Å of the higher symmetry of space group I4/m."]}, "run_times": {"this_property": ["Our DFT code, r²SCAN single point (10 atoms, 4×4×4 k-mesh): 7 s on 4 vCPUs (AMD EPYC).", "Our DFT code, r²SCAN single point (10 atoms, 7×7×7 k-mesh): 10 s on 16 vCPUs (AMD EPYC).", "Our DFT code, HSE06 single point with band energies (10 atoms, 4×4×4 k-mesh, bands at 1 k-point): 35 s on 16 vCPUs (AMD EPYC).", "Our DFT code, r²SCAN single point with band energies (10 atoms, 210 k-points, bands at 4 k-points): 16 s on 4 vCPUs (AMD EPYC).", "Our DFT code, r²SCAN DFPT Γ-point phonons, permittivity and Born charges with their ground state (10 atoms, 5×5×5 k-mesh, further k-points of its own for the field's response): 34 s on 16 vCPUs (AMD EPYC).", "pydefect, finite-size charge corrections, 9 runs: 2 to 3 s each on 4 vCPUs (AMD EPYC), summing to 20 s.", "Its runs, timed or not, include those on the perfect crystal, and any on an element, but not those behind its hull of competing phases."]}}